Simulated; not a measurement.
{"formula": "TlBa2AcO5", "space_group": "Cmc2_1", "property": "Bader charges", "method": {"name": "r²SCAN, with Bader's analysis of the density", "program": "our DFT code", "known_error": "In our tests on over 100 crystals, our DFT code's and VASP's mean charges of an element differed by 0.01 e in the median, and by about 0.3 e at most, in perchlorates, where our DFT code's match a calculation with all the electrons."}, "notes": ["Sites are numbered by element in the order of the structure's list, and are given only where an element's atoms differ by 0.05 e or more.", "A Bader charge is not an oxidation state: in a salt it's usually smaller, and in an alloy it also counts how the atoms share the space.", "Our own script averages the atoms' charges, and gives any maximum of the density on a bond between two like atoms of a non-metal or metalloid to those atoms.", "The values leave out spin–orbit coupling.", "The remaining notes are on the crystal's structure and ground state.", "The gap in r²SCAN is typically 20 to 30% too narrow, by our tests.", "With spin–orbit coupling a gap in r²SCAN is usually too narrow, so it needn't be nearer the real one than the gap without."], "structure": {"cell": {"a": 3.757, "b": 15.101, "c": 12.506}, "sites": [["Tl", "4a", 0, 0.0039, 0], ["Ba", "4a", 0, 0.3751, 0.2361], ["Ba", "4a", 0, 0.3742, 0.7493], ["Ac", "4a", 0, 0.2612, 0.4829], ["O", "4a", 0, 0.0066, 0.6703], ["O", "4a", 0, 0.1121, 0.4025], ["O", "4a", 0, 0.2186, 0.8484], ["O", "4a", 0, 0.234, 0.117], ["O", "4a", 0, 0.4291, 0.452]], "relaxed_in": "r²SCAN", "starting_structure": "a calculated one from the Alexandria database"}, "values": {"mean_charges_e": {"Tl": 1.39, "Ba": 1.54, "Ac": 2.19, "O": -1.33}, "charges_of_unlike_sites_e": {"O1": -1.26, "O2": -1.28, "O3": -1.45, "O4": -1.48, "O5": -1.2}, "mean_basin_volumes_Å3": {"Tl": 21.2, "Ba": 24.9, "Ac": 22.5, "O": 16.8}}, "ground_state": {"method": "r²SCAN", "program": "our DFT code", "energy_above_hull_meV_per_atom": 38, "magnetic_order": "none"}, "run_times": {"this_property": ["Our DFT code, r²SCAN single point with Bader charges (18 atoms, 135 k-points): 1.8 min on 4 vCPUs (Intel Xeon)."]}}